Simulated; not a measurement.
{"formula": "LaRh5Si2", "space_group": "Immm", "property": "electric field gradients and quadrupole couplings", "method": {"name": "r²SCAN", "program": "dft", "known_error": "In our tests on 74 crystals, 83 quadrupole couplings of various elements lay typically 10% from the measured ones, and within 25% four times in five, though small ones can be far off."}, "notes": ["The gradients are for atoms at rest. Vzz is the tensor's principal value of largest size. A coupling is the size of eQVzz/h, for the isotope's tabulated quadrupole moment Q (Stone, IAEA, INDC(NDS)-0833, 2021). A site's number counts its element's sites in the structure's order."], "caution": "Some of these results are doubtful; see the notes after them.", "values": {"sites": {"La": {"Vzz_1e21_V_per_m2": 2.15, "asymmetry": 0.53, "Vzz_axis": "along a", "isotope": "139La", "quadrupole_coupling_size_MHz": 10.7, "highest_NQR_line_MHz": 2.22}, "Rh1": {"Vzz_1e21_V_per_m2": -6.52, "asymmetry": 0.77}, "Rh2": {"Vzz_1e21_V_per_m2": 4.41, "asymmetry": 0.93}, "Si": {"Vzz_1e21_V_per_m2": 2.75, "asymmetry": 0.43}}}, "structure": {"cell": {"a": 3.885, "b": 6.691, "c": 9.887}, "sites": [["La", "2a", 0, 0, 0], ["Rh", "2d", 0.5, 0, 0.5], ["Rh", "8l", 0, 0.1997, 0.3509], ["Si", "4j", 0.5, 0, 0.268]], "relaxed_in": "r²SCAN", "starting_structure": "a calculated one from the Alexandria database"}, "ground_state": {"method": "r²SCAN", "program": "dft", "energy_above_hull_meV_per_atom": 17, "magnetic_order": "none"}, "notes_on_the_results": {"notes": ["At Rh1, Rh2 and Si, a coarser mesh of k-points may change the gradient by up to a quarter, or by 0.04 × 10²¹ V/m² where it is small.", "Where the asymmetry is near 1, Vzz's sign and axis say little."]}, "run_times": {"this_property": ["r²SCAN single point with electric field gradients, 2 runs (8 atoms): 12 s (1,600 k-points) and 22 s (3,600 k-points) on 16 vCPUs (AMD EPYC)."]}}